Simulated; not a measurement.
{"formula": "CrTiSbO6", "space_group": "P4_2nm", "property": "Bader charges", "method": {"name": "r²SCAN+U (U = 1 eV on Cr and 1.4 eV on Ti), with Bader's analysis of the density", "program": "our DFT code", "known_error": "In our tests on over 100 crystals, our DFT code's and VASP's mean charges of an element differed by 0.01 e in the median, and by about 0.3 e at most, in perchlorates, where our DFT code's match a calculation with all the electrons."}, "notes": ["A Bader charge is not an oxidation state: in a salt it's usually smaller, and in an alloy it also counts how the atoms share the space.", "Our own script averages the atoms' charges, and gives any maximum of the density on a bond between two like atoms of a non-metal or metalloid to those atoms.", "The values leave out spin–orbit coupling.", "The remaining notes are on the crystal's structure and ground state.", "In our tests on oxides, the gap in r²SCAN with a U missed measured ones by 0.5 eV on average, and was about as often too wide as too narrow.", "r²SCAN+U can choose the wrong magnetic order, or give one to a crystal that really has none."], "structure": {"cell": {"a": 4.607, "c": 9.083}, "sites": [["Cr", "2a", 0, 0, 0], ["Ti", "2a", 0, 0, 0.3299], ["Sb", "2a", 0, 0, 0.6663], ["O", "4c", 0.1941, 0.1941, 0.4986], ["O", "4c", 0.1945, 0.1945, 0.1693], ["O", "4c", 0.1961, 0.1961, 0.8324]], "relaxed_in": "r²SCAN+U (U = 1 eV on Cr and 1.4 eV on Ti)", "starting_structure": "a calculated one from the Materials Project"}, "values": {"mean_charges_e": {"Cr": 1.94, "Ti": 2.44, "Sb": 3.11, "O": -1.25}, "mean_basin_volumes_Å3": {"Cr": 7.7, "Ti": 6.8, "Sb": 8.8, "O": 12.2}}, "ground_state": {"method": "r²SCAN+U", "program": "our DFT code", "energy_above_hull_meV_per_atom": 2, "magnetic_order": "antiferromagnetic"}, "run_times": {"this_property": ["Our DFT code, r²SCAN+U single point with Bader charges (36 atoms, 100 k-points, spin-polarised): 33 s on 16 vCPUs (AMD EPYC)."]}}